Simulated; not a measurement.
{"series": "Ions by the loss of X from Se(NiPr2)X, in the gas", "what_changes": "the ligand X", "about": "These values are gathered from the members' own records, and the series may have further members that aren't given here. A pair of members is compared in the methods that have both. The methods disagree on it if two put it in opposite orders, each by more than any stated margin, and it's otherwise too close to tell if one is within that margin. Signs are counted likewise. A percentage is null where the mean size is within the margin. Agreement between methods doesn't show that they're right.", "quantities": [{"quantity": "the threshold at 0 K of dissociative attachment, with the electron on what is lost, in eV", "methods_and_checks": ["A threshold is the least energy that an electron has to bring for the parts at rest, with no barrier or resonance calculated, and a negative one means that the step gives out energy. Single points in PySCF, in a triple-zeta basis with diffuse functions (quadruple zeta for CCSD(T)), on ωB97X-D3(BJ) structures, with a shared spin–orbit shift and, unless the value is vertical, zero-point energy. A member may never have been made. Each ion has the lowest form that any start reached. Other isomers weren't searched for, and may lie lower. Thresholds of attachment aren't checked against measurements."], "members": [{"member": "e⁻ + SeH(NiPr2) → Se(NiPr2) + H⁻ (X = H)", "ωB97M-V": 1.83, "PBE0-D3(BJ)": 1.92, "r²SCAN-D4": 1.79, "B2GP-PLYP-D3(BJ)": 1.96, "CCSD(T)": 1.89}, {"member": "e⁻ + SeMe(NiPr2) → Se(NiPr2) + CH3⁻ (X = Me)", "ωB97M-V": 2.08, "PBE0-D3(BJ)": 2.15, "r²SCAN-D4": 1.99, "B2GP-PLYP-D3(BJ)": 2.06, "CCSD(T)": 2.07}, {"member": "e⁻ + SeCl(NiPr2) → Se(NiPr2) + Cl⁻ (X = Cl)", "ωB97M-V": -1.07, "PBE0-D3(BJ)": -0.98, "r²SCAN-D4": -1.04, "B2GP-PLYP-D3(BJ)": -1.08, "CCSD(T)": -1.03}], "agreement": {"margin": 0.05, "all methods": {"on_each_member's_sign": {"agree": 3, "disagree": 0}, "on_each_pair's_order": {"agree": 3, "disagree": 0}}, "PBE0-D3(BJ) against ωB97M-V": {"on_each_member's_sign": {"agree": 3, "disagree": 0}, "on_each_pair's_order": {"agree": 3, "disagree": 0}, "mean_difference": 0.0833, "mean_absolute_difference_as_percent_of_the_mean_size": 5.0, "mean_absolute_difference_in_changes_between_members_as_percent_of_their_mean_size": 0.6}, "r²SCAN-D4 against ωB97M-V": {"on_each_member's_sign": {"agree": 3, "disagree": 0}, "on_each_pair's_order": {"agree": 3, "disagree": 0}, "mean_difference": -0.0333, "mean_absolute_difference_as_percent_of_the_mean_size": 3.2, "mean_absolute_difference_in_changes_between_members_as_percent_of_their_mean_size": 3.8}, "B2GP-PLYP-D3(BJ) against ωB97M-V": {"on_each_member's_sign": {"agree": 3, "disagree": 0}, "on_each_pair's_order": {"agree": 3, "disagree": 0}, "mean_difference": 0.0333, "mean_absolute_difference_as_percent_of_the_mean_size": 3.2, "mean_absolute_difference_in_changes_between_members_as_percent_of_their_mean_size": 4.8}, "CCSD(T) against ωB97M-V": {"on_each_member's_sign": {"agree": 3, "disagree": 0}, "on_each_pair's_order": {"agree": 3, "disagree": 0}, "mean_difference": 0.03, "mean_absolute_difference_as_percent_of_the_mean_size": 2.2, "mean_absolute_difference_in_changes_between_members_as_percent_of_their_mean_size": 2.2}}}, {"quantity": "the threshold at 0 K of dissociative ionisation, in eV", "methods_and_checks": ["A threshold is the least energy that an electron has to bring for the parts at rest, with no barrier or resonance calculated, and a negative one means that the step gives out energy. Single points in PySCF, in a triple-zeta basis with diffuse functions (quadruple zeta for CCSD(T)), on ωB97X-D3(BJ) structures, with a shared spin–orbit shift and, unless the value is vertical, zero-point energy. A member may never have been made. Each ion has the lowest form that any start reached. Other isomers weren't searched for, and may lie lower. The check that follows covers only the members that are marked as within it. On 16 measured thresholds of dissociative ionisation (of halomethanes, three hydrides and three carbonyls), ωB97M-V is off by a mean of 0.25 eV (2.1%), which passes the limit of 3% that was set beforehand, as do its trends."], "members": [{"member": "e⁻ + SeH(NiPr2) → Se(NiPr2)⁺ + H + 2 e⁻ (X = H)", "ωB97M-V": 9.95, "PBE0-D3(BJ)": 9.86, "r²SCAN-D4": 9.78, "B2GP-PLYP-D3(BJ)": 9.68, "CCSD(T)": 9.81}, {"member": "e⁻ + SeMe(NiPr2) → Se(NiPr2)⁺ + CH3 + 2 e⁻ (X = Me)", "ωB97M-V": 9.48, "PBE0-D3(BJ)": 9.43, "r²SCAN-D4": 9.16, "B2GP-PLYP-D3(BJ)": 9.22, "CCSD(T)": 9.33}, {"member": "e⁻ + SeCl(NiPr2) → Se(NiPr2)⁺ + Cl + 2 e⁻ (X = Cl)", "ωB97M-V": 9.86, "PBE0-D3(BJ)": 9.89, "r²SCAN-D4": 9.83, "B2GP-PLYP-D3(BJ)": 9.64, "CCSD(T)": 9.69}], "agreement": {"margin": 0.05, "all methods": {"on_each_member's_sign": {"agree": 3, "disagree": 0}, "on_each_pair's_order": {"agree": 2, "disagree": 0, "too_close_to_tell": 1}}, "PBE0-D3(BJ) against ωB97M-V": {"on_each_member's_sign": {"agree": 3, "disagree": 0}, "on_each_pair's_order": {"agree": 2, "disagree": 0, "too_close_to_tell": 1}, "mean_difference": -0.0367, "mean_absolute_difference_as_percent_of_the_mean_size": 0.6, "mean_absolute_difference_in_changes_between_members_as_percent_of_their_mean_size": 25.5}, "r²SCAN-D4 against ωB97M-V": {"on_each_member's_sign": {"agree": 3, "disagree": 0}, "on_each_pair's_order": {"agree": 2, "disagree": 0, "too_close_to_tell": 1}, "mean_difference": -0.173, "mean_absolute_difference_as_percent_of_the_mean_size": 1.8, "mean_absolute_difference_in_changes_between_members_as_percent_of_their_mean_size": 61.7}, "B2GP-PLYP-D3(BJ) against ωB97M-V": {"on_each_member's_sign": {"agree": 3, "disagree": 0}, "on_each_pair's_order": {"agree": 2, "disagree": 0, "too_close_to_tell": 1}, "mean_difference": -0.25, "mean_absolute_difference_as_percent_of_the_mean_size": 2.6, "mean_absolute_difference_in_changes_between_members_as_percent_of_their_mean_size": 10.6}, "CCSD(T) against ωB97M-V": {"on_each_member's_sign": {"agree": 3, "disagree": 0}, "on_each_pair's_order": {"agree": 3, "disagree": 0}, "mean_difference": -0.153, "mean_absolute_difference_as_percent_of_the_mean_size": 1.6, "mean_absolute_difference_in_changes_between_members_as_percent_of_their_mean_size": 6.4}}}, {"quantity": "the threshold at 0 K of dissociative attachment, with the electron on what remains, in eV", "methods_and_checks": ["A threshold is the least energy that an electron has to bring for the parts at rest, with no barrier or resonance calculated, and a negative one means that the step gives out energy. Single points in PySCF, in a triple-zeta basis with diffuse functions (quadruple zeta for CCSD(T)), on ωB97X-D3(BJ) structures, with a shared spin–orbit shift and, unless the value is vertical, zero-point energy. A member may never have been made. Each ion has the lowest form that any start reached. Other isomers weren't searched for, and may lie lower. Thresholds of attachment aren't checked against measurements."], "members": [{"member": "e⁻ + SeH(NiPr2) → Se(NiPr2)⁻ + H (X = H)", "ωB97M-V": 1.29, "PBE0-D3(BJ)": 1.29, "r²SCAN-D4": 1.28, "B2GP-PLYP-D3(BJ)": 1.25, "CCSD(T)": 1.25}, {"member": "e⁻ + SeMe(NiPr2) → Se(NiPr2)⁻ + CH3 (X = Me)", "ωB97M-V": 0.83, "PBE0-D3(BJ)": 0.86, "r²SCAN-D4": 0.66, "B2GP-PLYP-D3(BJ)": 0.79, "CCSD(T)": 0.76}, {"member": "e⁻ + SeCl(NiPr2) → Se(NiPr2)⁻ + Cl (X = Cl)", "ωB97M-V": 1.21, "PBE0-D3(BJ)": 1.33, "r²SCAN-D4": 1.34, "B2GP-PLYP-D3(BJ)": 1.21, "CCSD(T)": 1.13}], "agreement": {"margin": 0.05, "all methods": {"on_each_member's_sign": {"agree": 3, "disagree": 0}, "on_each_pair's_order": {"agree": 2, "disagree": 1}}, "PBE0-D3(BJ) against ωB97M-V": {"on_each_member's_sign": {"agree": 3, "disagree": 0}, "on_each_pair's_order": {"agree": 2, "disagree": 0, "too_close_to_tell": 1}, "mean_difference": 0.05, "mean_absolute_difference_as_percent_of_the_mean_size": 4.5, "mean_absolute_difference_in_changes_between_members_as_percent_of_their_mean_size": 26.1}, "r²SCAN-D4 against ωB97M-V": {"on_each_member's_sign": {"agree": 3, "disagree": 0}, "on_each_pair's_order": {"agree": 2, "disagree": 1}, "mean_difference": -0.0167, "mean_absolute_difference_as_percent_of_the_mean_size": 9.3, "mean_absolute_difference_in_changes_between_members_as_percent_of_their_mean_size": 65.2}, "B2GP-PLYP-D3(BJ) against ωB97M-V": {"on_each_member's_sign": {"agree": 3, "disagree": 0}, "on_each_pair's_order": {"agree": 2, "disagree": 0, "too_close_to_tell": 1}, "mean_difference": -0.0267, "mean_absolute_difference_as_percent_of_the_mean_size": 2.4, "mean_absolute_difference_in_changes_between_members_as_percent_of_their_mean_size": 8.7}, "CCSD(T) against ωB97M-V": {"on_each_member's_sign": {"agree": 3, "disagree": 0}, "on_each_pair's_order": {"agree": 3, "disagree": 0}, "mean_difference": -0.0633, "mean_absolute_difference_as_percent_of_the_mean_size": 5.7, "mean_absolute_difference_in_changes_between_members_as_percent_of_their_mean_size": 8.7}}}]}